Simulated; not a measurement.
{"formula": "K3MgMn2Cl9", "space_group": "P-3m1", "property": "refractive index and optical absorption", "method": {"name": "r²SCAN+U+rVV10 by independent particles, moved to HSE06's gap, without excitons, local fields, phonons or spin–orbit coupling", "program": "dft", "known_error": "We have no test on magnets, and in our tests on 54 other crystals with direct gaps over 1.2 eV, it missed the refractive index measured below the gap by 3% on average."}, "notes": ["In a magnet one shift for all transitions is crude, and those within an ion's own shell, which colour many such crystals, are missing.", "The onsets share the error of HSE06's gap. We have no test on such salts of divalent manganese, and in our tests on ten ionic halides without moments, to which it gave 4 to 6 eV, HSE06 was 1.1 to 2.6 eV narrower than the measured band gap.", "The remaining notes are on the crystal's structure and ground state.", "In our tests on five chlorides and bromides, the gap in r²SCAN with a U was up to 1.5 eV too narrow.", "r²SCAN+U+rVV10 can choose the wrong magnetic order, or give one to a crystal that really has none."], "values": {"refractive_index_at_long_wavelengths": 1.72, "electronic_permittivity": 2.94, "refractive_index_at_589_nm": 1.74, "birefringence_at_long_wavelengths": 0.0, "birefringence_at_589_nm": 0.0, "abbe_number": 41, "onset_of_direct_absorption_at_1_per_μm_eV": 5.54, "onset_above_band_gap_eV": 0.09, "onset_of_direct_absorption_at_10_per_μm_eV": 6.0, "direct_absorption_at_589_nm_per_μm": 0, "efficiency_of_an_ideal_solar_cell_0.5_μm_thick_by_direct_absorption_percent": 0.0}, "structure": {"cell": {"a": 7.038, "c": 8.62}, "sites": [["K", "1a", 0, 0, 0], ["K", "2d", "1/3", "2/3", 0.3336], ["Mg", "1b", 0, 0, 0.5], ["Mn", "2d", "1/3", "2/3", 0.8319], ["Cl", "3e", 0.5, 0, 0], ["Cl", "6i", 0.1655, 0.8345, 0.6652]], "relaxed_in": "r²SCAN+U+rVV10 (U = 1.7 eV on Mn)", "starting_structure": "a calculated one from the Alexandria database"}, "ground_state": {"method": "r²SCAN+U+rVV10", "program": "dft", "energy_above_hull_meV_per_atom": 29, "magnetic_order": "antiferromagnetic"}, "notes_on_the_results": {"notes": ["Every transition is moved up by 0.68 eV, which makes the least direct gap 5.51 eV, as in HSE06. The band gap in HSE06 is 5.46 eV, and without phonons nothing is absorbed between the two.", "The transition across r²SCAN+U+rVV10's least direct gap, at Γ, is weak: its Kane energy 2|p|²/m is 0.18 eV, as a mean over polarisations (0.27 across c and 0.00 along c). That is summed over the 2 transitions within about 0.03 eV of the lowest. The first transition at that point whose mean Kane energy is 1 eV or more lies 0.82 eV higher.", "Some polarisation reaches 1 per μm at 5.54 eV, and at 5.64 eV all of them do, a spread of 0.10 eV. By axis, it is first reached at 5.54 eV across c and 5.64 eV along c.", "Up to 13 eV, the mean ε₂, smoothed by 0.1 eV, has peaks of 2.7 at 6.7 eV, 4.6 at 9.9 eV and 3.3 at 12.7 eV."]}, "run_times": {"this_property": ["HSE06 single point with band energies (15 atoms, 18 k-points, bands at 2 k-points, spin-polarised): 51 s on 16 vCPUs (Intel Xeon).", "r²SCAN+U+rVV10 single point with independent-particle optics (15 atoms, 135 k-points, 143 bands, k·p interpolation between the k-points, spin-polarised): 33 s on 16 vCPUs (AMD EPYC).", "r²SCAN+U+rVV10 single point with independent-particle optics (15 atoms, 135 k-points, 1 k-point for the optics, 49 empty bands, spin-polarised): 23 s on 16 vCPUs (AMD EPYC).", "Together these used 29 vCPU-minutes."]}}